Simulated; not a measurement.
{"formula": "CaBi6V4O20", "space_group": "P-1", "property": "point defect", "of": {"defect": "O vacancy", "site": ["O", "2i", 0.0611, 0.8052, 0.4214]}, "method": {"name": "r²SCAN supercell at one k-point, searched from several starting structures in PBEsol, corrected for its size, and set against HSE06's band edges", "program": "VASP 6.6.1, with our DFT code for the band edges and the permittivity, and pydefect 0.10.1 for the correction", "known_error": "Seven anion vacancies' levels were 0.6 eV from measured ones on average; formation energies were 0.5 eV off for Schottky and Frenkel pairs, nearly all in halides, and a like calculation of neutral oxygen vacancies was 0.8 eV off."}, "notes": ["The remaining notes are on the crystal's structure and ground state.", "With spin–orbit coupling a gap in r²SCAN is usually too narrow, so it needn't be nearer the real one than the gap without."], "caution": "Some of these results are doubtful; see the notes after them.", "values": {"host_band_gap_eV": 3.98, "stable_charges": [2, 1, 0], "further_charges_may_be_stable": true, "transition_levels": [{"charges": "+2/+1", "above_valence_band_eV": 3.08, "below_conduction_band_eV": 0.9}, {"charges": "+1/0", "above_valence_band_eV": 3.34, "below_conduction_band_eV": 0.64}], "formation_energy_with_fermi_level_at_valence_band_top_eV": {"+2": -4.12, "+1": -1.04, "0": 2.3}, "formation_energy_with_fermi_level_in_mid_gap_eV": -0.14, "growth_for_these_energies": {"favours_the_defect": "most", "chemical_potentials_from_elements_at_0_K_eV": {"O": -2.32}, "in_equilibrium_with": ["elemental Bi", "solid BiVO₄ from the Materials Project", "solid CaBiVO₅ from the Materials Project"]}, "opposite_growth": {"chemical_potentials_from_elements_at_0_K_eV": {"O": -1.1}, "in_equilibrium_with": ["O₂ gas at 1000 K and 1 bar"], "adds_to_formation_energy_eV": 1.22}, "unpaired_electrons": {"+2": 0, "+1": 1, "0": 0}, "capture_of_a_carrier": {"charge_before": 1, "captures": "hole", "zero_phonon_line_eV": 3.08, "relaxation_energy_eV": 0.72, "mean_phonon_energy_meV": 75, "huang_rhys_factor": 9.6, "classical_barrier_to_nonradiative_capture_eV": 1.92, "emission_peak_if_radiative_eV": 2.36, "emission_width_at_300_K_eV": 0.58}}, "structure": {"cell": {"a": 7.069, "b": 7.882, "c": 9.441, "alpha": 106.35, "beta": 94.35, "gamma": 112.91}, "sites": [["Ca", "1a", 0, 0, 0], ["Bi", "2i", 0.1975, 0.7113, 0.6714], ["Bi", "2i", 0.3491, 0.1334, 0.5214], ["Bi", "2i", 0.4205, 0.7896, 0.0699], ["V", "2i", 0.0553, 0.2704, 0.7635], ["V", "2i", 0.3363, 0.3845, 0.2543], ["O", "2i", 0.0611, 0.8052, 0.4214], ["O", "2i", 0.0961, 0.2243, 0.2652], ["O", "2i", 0.1181, 0.8355, 0.1341], ["O", "2i", 0.1653, 0.5232, 0.8351], ["O", "2i", 0.2462, 0.1882, 0.7595], ["O", "2i", 0.3366, 0.9094, 0.8939], ["O", "2i", 0.3449, 0.2925, 0.0697], ["O", "2i", 0.3565, 0.6188, 0.3082], ["O", "2i", 0.4488, 0.9651, 0.6286], ["O", "2i", 0.4675, 0.6226, 0.6332]], "relaxed_in": "r²SCAN", "starting_structure": "a calculated one from the Materials Cloud three-dimensional crystals database, as copied in the data set Massive Atomic Diversity"}, "ground_state": {"method": "r²SCAN", "program": "our DFT code", "energy_above_hull_meV_per_atom": 0, "magnetic_order": "none"}, "notes_on_the_results": {"notes": ["Charges from +2 to 0 were calculated, in a supercell of 93 atoms whose images lie 10.5 Å apart. There, at one mean-value k-point, away from Γ, VASP relaxed eight defect structures with PBEsol, and then, with r²SCAN, the best at each charge that the defect held. A relaxation stops, often at its first step in the second functional, once it is predicted to gain under 4 meV more in the first or 8 meV in the second, and that gain is counted. One that runs out of steps may have up to 50 meV left. The size correction (after Kumagai and Oba) uses a static permittivity of 23 to 79 by axis. Of three sites it is on the one that is lowest at a charge of +2, by 0.09 and 2.70 eV in PBEsol. Its other charges were started only there, and on another site its levels may differ. Of the ten sites that O has, only three were calculated.", "Aligned by the mean electrostatic potential, HSE06's valence-band top lies 0.47 eV below r²SCAN's, and its conduction-band bottom 0.43 eV above r²SCAN's, whose gap is 3.08 eV with the supercell's settings. These values leave out spin–orbit coupling, which narrows the ground state's gap by 0.16 eV. Unless it is said below, a deep level stays put while those edges move, so its depth changes by that edge's shift.", "At a charge of +2, one O atom nearby moves 2.6 Å, into the empty site (so that the vacancy is then on that atom's site), and then has 1 V at 1.71 Å. At a charge of +1, with one unpaired electron and 81% of the atoms' spin on two V, one O atom nearby moves 2.7 Å, into the empty site (so that the vacancy is then on that atom's site), and then has 1 V at 1.73 Å. At a charge of 0, its nearest V (at first 1.70 Å away) moves about 0.05 Å inwards.", "At a charge of +1 the defect can capture a hole from the valence-band top, which frees 3.08 eV. The atoms then move, by 2.6 amu^½ Å in mass-weighted distance, and give 0.72 eV to phonons, so the emission peaks at 2.36 eV. Of that relaxation, 0.30 eV is the correction for the cell's size, mostly for the ions' polarisation beyond it. The motion and its forces are only those within the cell. By the forces that set off that motion, the phonons' mean energy is 75 meV, and so the Huang–Rhys factor is 9.6. That makes the band 0.55 eV wide at half its height in the cold, and 0.58 eV at 300 K. The two states' parabolas cross 1.9 eV up, which is the classical barrier to capture without light. Any error in HSE06's gap passes into these energies. Stiff modes rule the phonons' mean energy, so the Huang–Rhys factor is a lower bound. The hole is taken from its band's edge, though by this method it first traps itself in this crystal, by 0.31 eV, which would lower the zero-phonon line by as much. In our tests in GaN, this method's emission peaks were 0.15 to 0.9 eV too low.", "No run was made at a negative charge, since the search stops where PBEsol shows no level of the defect's own for more electrons, so such a state isn't ruled out.", "O₂ is taken as no richer than at 1000 K and 1 bar, and all else is at 0 K. With the Fermi level less than 2.06 eV above the valence-band top its energy is below zero, so it would form until it had pushed the Fermi level back.", "At a charge of +2 and +1 the vacancy has moved from the site that is named to a neighbouring one, which may be of another kind. Only the nearest neighbours are listed, so longer bonds may be left out. In such a compound of Bi and V, HSE06's gap may be too wide as well as too narrow, and the levels' depths err with it. The edges' error also passes into the formation energies of charged states, and of those with a shallow or localised carrier.", "The remaining notes are on the crystal's structure and ground state.", "The ground state's band edges weren't searched for again with spin–orbit coupling, so its gap with that may be too wide.", "Without spin–orbit coupling, a wide gap in r²SCAN of an oxide of Bi is typically within about 10% of the measured edge of absorption."]}, "run_times": {"this_property": ["Our DFT code, r²SCAN single point (31 atoms, 24 k-points): 11 s on 16 vCPUs (AMD EPYC).", "Our DFT code, HSE06 single point with band energies (31 atoms, 18 k-points, bands at 4 k-points): 3.7 min on 16 vCPUs (AMD EPYC).", "Our DFT code, r²SCAN single point with band energies (31 atoms, 48 k-points, bands at 4 k-points): 14 s on 16 vCPUs (AMD EPYC).", "Our DFT code, r²SCAN DFPT Γ-point phonons, permittivity and Born charges with their ground state (31 atoms, 24 k-points, further k-points of its own for the field's response): 2.0 min on 16 vCPUs (AMD EPYC).", "Our DFT code, r²SCAN DFPT Γ-point phonons with their ground state (31 atoms, 100 k-points): 6.3 min on 16 vCPUs (AMD EPYC).", "pydefect, finite-size charge corrections, 10 runs: 2 to 4 s each on 4 vCPUs, summing to 26 s.", "Its runs, timed or not, include those on the perfect crystal, and any on an element, but not those behind its hull of competing phases."]}}